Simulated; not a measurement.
{"formula": "Na3Li(SO4)2·6H2O", "space_group": "R3c", "property": "the elastic constants, and the bulk, shear and Young's moduli, in a hybrid", "method": {"name": "small strains in a hybrid, starting from the crystal as relaxed in HSEsol", "program": "dft", "run_in": "HSEsol", "as_run": ["The DFT code strained the relaxed crystal in HSEsol. Its stresses are corrected for a coarse k-mesh by runs of r²SCAN."], "in_general": "The crystal is strained slightly along each independent direction, in the hybrid that relaxed it and its own magnetic order. Each cell's atoms are relaxed on a coarse k-mesh, and r²SCAN's change of stress on a fine one corrects for that, except in a magnetic or correlated insulator, or where a strain nearly closes r²SCAN's gap. The moduli are Hill's means at 0 K. The DFT code relaxes the crystal and each strained cell's atoms, and gives the stresses. Our own scripts combine them and fit the constants."}, "notes": ["The DFT code strained the relaxed crystal in HSEsol. Its stresses are corrected for a coarse k-mesh by runs of r²SCAN."], "structure": {"cell": {"a": 8.345, "c": 29.925}, "sites": [["Na", "18b", 0.0272, 0.2633, 0], ["Li", "6a", 0, 0, 0.2597], ["H", "18b", -0.0002, 0.3209, 0.8746], ["H", "18b", 0.038, 0.4366, 0.458], ["H", "18b", 0.1039, 0.3386, 0.4243], ["H", "18b", 0.1489, 0.4564, 0.2395], ["S", "6a", 0, 0, 0.148], ["S", "6a", 0, 0, 0.399], ["O", "6a", 0, 0, 0.1963], ["O", "6a", 0, 0, 0.4481], ["O", "18b", 0.0654, 0.1893, 0.3822], ["O", "18b", 0.1184, 0.4281, 0.2079], ["O", "18b", 0.1461, 0.4283, 0.449], ["O", "18b", 0.1897, 0.4848, 0.2973]], "relaxed_in": "HSEsol", "starting_structure": "a calculated one from the Open Quantum Materials Database"}, "values": {"bulk_modulus_in_GPa": 33, "shear_modulus_in_GPa": 17, "Young's_modulus_in_GPa": 43}, "notes_on_the_results": {"notes": ["Elastic constants in GPa (atoms relaxed under strains of about 1%, x along a and y in the plane of a and b): C₁₁ = 58.3, C₁₂ = 23.2, C₁₃ = 20.1, C₃₃ = 57.0, C₄₄ = 14.8, C₁₄ = −2.0.", "A polycrystal, by Hill's mean: bulk modulus 33.3 GPa, shear modulus 16.6 GPa, Young's modulus 42.7 GPa, Poisson's ratio 0.29.", "Held at the hybrid's lattice and not its own, and with its atoms relaxed, r²SCAN gives a bulk modulus of 35.8 GPa and a shear modulus of 16.4 GPa."]}, "run_times": {"this_calculation": ["r²SCAN relaxation in a fixed cell for the elastic constants, 5 runs (64 atoms, 36 k-points): from 40 s (6 steps) to 2.3 min (7 steps) on 16 vCPUs, summing to 7.1 min.", "HSEsol relaxation in a fixed cell for the elastic constants, 4 runs (64 atoms, 4 k-points): from 4.4 min to 11 min (both of those: 6 steps) on 16 vCPUs, summing to 28 min.", "r²SCAN single point for the elastic constants, 4 runs (64 atoms, 4 k-points): 17 to 19 s each on 4 vCPUs (Intel Xeon), summing to 71 s.", "r²SCAN single point for the elastic constants, 4 runs (64 atoms, 36 k-points): 13 to 42 s each on 16 vCPUs, summing to 92 s.", "Together these used 9.8 vCPU-hours."]}}